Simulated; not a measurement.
{"formula": "In2O3", "space_group": "Pnma", "property": "Seebeck coefficient against doping and temperature", "of": {"carriers": "electrons"}, "method": {"name": "Boltzmann equation at a constant relaxation time, on HSE06's bands with spin–orbit coupling, as our own script fitted them to its levels and r²SCAN's", "program": "The DFT code and BoltzTraP2 26.3.1", "known_error": "In our tests on 16 doped crystals with gaps under 1 eV in r²SCAN, it missed 66 measured coefficients by 20 μV/K in the median, and nine in ten by under 70. Our checks add no k-points between the lines that a note describes, so a value can occasionally be off by several times what they show, above all where many bands cross near an edge, as in a supercell."}, "notes": ["Each mass is that of one parabolic band with as many electrons and the same conductivity or Seebeck coefficient.", "The values without an axis are for grains of all orientations side by side.", "While one sign of carrier conducts, the coefficient depends on how the relaxation time changes with energy, and not on its length. The second set of values has scattering in proportion to the density of states, which in doped crystals missed measurements by more, nearly always falling short, and sometimes had the wrong sign.", "The highest power factor is sought among the dopings of 10¹⁷ to 10²¹ per cm³ that give the coefficient the carriers' own sign, and leave the Fermi level within 0.5 eV of the gap.", "Doping only moves the Fermi level in the static crystal's bands, which is crude at 10²¹ per cm³. Phonon drag and polarons are left out, and whether the crystal can be so doped or so heated isn't calculated.", "The remaining notes are on the crystal's structure and ground state.", "The gap of an oxide of Zn, Cd, In or tetravalent Sn in r²SCAN is often half the real one."], "caution": "Some of these results are doubtful; see the notes after them.", "values": {"net_doping_per_cm3": [1e+18, 1e+19, 1e+20, 1e+21], "seebeck_coefficient_microvolt_per_K": {"300 K": [-266, -101, -26, null], "600 K": [-355, -171, -51, null], "900 K": [-410, -219, -76, null]}, "seebeck_coefficient_with_scattering_by_density_of_states_microvolt_per_K": {"300 K": [-221, -69, -11, null], "600 K": [-306, -127, -24, null], "900 K": [-357, -169, -39, null]}, "seebeck_coefficient_by_axis_microvolt_per_K": {"a": {"300 K": [-265, -100, -25, null], "600 K": [-354, -170, -51, null], "900 K": [-408, -218, -75, null]}, "b": {"300 K": [-267, -102, -26, null], "600 K": [-356, -172, -52, null], "900 K": [-411, -221, -77, null]}, "c": {"300 K": [-266, -101, -26, null], "600 K": [-355, -171, -51, null], "900 K": [-409, -219, -76, null]}}, "conductivity_over_relaxation_time_1e18_per_ohm_m_s": {"300 K": [0.16, 1.6, 13, null], "600 K": [0.16, 1.5, 13, null], "900 K": [0.15, 1.5, 13, null]}, "conductivity_over_relaxation_time_by_axis_1e18_per_ohm_m_s": {"a": {"300 K": [0.17, 1.7, 13, null], "600 K": [0.16, 1.6, 13, null], "900 K": [0.16, 1.5, 13, null]}, "b": {"300 K": [0.17, 1.6, 14, null], "600 K": [0.16, 1.6, 14, null], "900 K": [0.15, 1.5, 13, null]}, "c": {"300 K": [0.15, 1.5, 12, null], "600 K": [0.14, 1.4, 12, null], "900 K": [0.14, 1.4, 12, null]}}, "undoped_seebeck_coefficient_microvolt_per_K": {"900 K": -848}, "undoped_seebeck_coefficient_with_scattering_by_density_of_states_microvolt_per_K": {"900 K": -855}, "undoped_seebeck_coefficient_by_axis_microvolt_per_K": {"a": {"900 K": -815}, "b": {"900 K": -861}, "c": {"900 K": -872}}, "undoped_conductivity_over_relaxation_time_1e18_per_ohm_m_s": {"900 K": 0.00046}, "undoped_conductivity_over_relaxation_time_by_axis_1e18_per_ohm_m_s": {"a": {"900 K": 0.00049}, "b": {"900 K": 0.00048}, "c": {"900 K": 0.00042}}, "undoped_carriers_of_each_sign_per_cm3": {"900 K": 3000000000000000.0}, "fermi_level_above_the_conduction_band_bottom_eV": {"300 K": [-0.01, 0.09, 0.41, null], "600 K": [-0.08, 0.07, 0.41, null], "900 K": [-0.17, 0.03, 0.39, null]}, "conductivity_mass_in_electron_masses": {"300 K": [0.17, 0.18, 0.22, null], "600 K": [0.18, 0.19, 0.22, null], "900 K": [0.19, 0.19, 0.22, null]}, "seebeck_mass_in_electron_masses": {"300 K": [0.17, 0.17, 0.18, null], "600 K": [0.17, 0.17, 0.19, null], "900 K": [0.17, 0.18, 0.19, null]}, "highest_power_factor_over_relaxation_time_1e10_W_per_m_K2_s": {"300 K": 1.7, "600 K": 4.6, "900 K": 8.3}, "doping_at_that_power_factor_per_cm3": {"300 K": 6e+18, "600 K": 2e+19, "900 K": 3e+19}, "seebeck_coefficient_at_that_power_factor_microvolt_per_K": {"300 K": -131, "600 K": -134, "900 K": -134}, "gap_of_these_bands_eV": 1.68}, "structure": {"cell": {"a": 5.733, "b": 3.162, "c": 13.083}, "sites": [["In", "4c", 0.2022, 0.25, 0.1863], ["In", "4c", 0.2607, 0.25, 0.9465], ["O", "4c", 0.0181, 0.25, 0.4078], ["O", "4c", 0.1505, 0.25, 0.7766], ["O", "4c", 0.3802, 0.25, 0.5669]], "relaxed_in": "r²SCAN", "starting_structure": "a calculated one from the Open Quantum Materials Database"}, "ground_state": {"method": "r²SCAN", "program": "dft", "energy_above_hull_meV_per_atom": 223, "magnetic_order": "none"}, "notes_on_the_results": {"notes": ["The bands are r²SCAN's, corrected by a fit to HSE06's own levels at 38 k-points. Near the edges the fit misses a point that is left out of it by about 7 meV, on average.", "The bands have a gap of 1.68 eV, against a gap of 0.90 eV in r²SCAN with spin–orbit coupling.", "The sums count the calculated bands' states within 1.2 eV of the band edges, with BoltzTraP2's limit on the Fermi function's argument (fd._FD_XMAX) set to 60. For the second set, our script finds the mean squared velocity at each energy in bins of 0.005 meV, on up to eight randomly shifted k-meshes.", "BoltzTraP2 interpolated the bands from 536 k-points that symmetry leaves distinct, and misses further points near the edges by about 1 meV. The crystal's lattice planes lie up to 13.1 Å apart, so each k-point near a band edge was put on a line of 16 across the zone, at right angles to those planes. As a check, the sums were repeated with lines of half as many, and with a Fourier series that is smoother from one line to the next, each time with other random shifts. That changes the given tables of Seebeck coefficients and conductivities by 4% or less, with a coefficient's size taken as at least 86 μV/K and at most 500.", "The undoped values hang on the gap, and the coefficient above all on the assumption that electrons and holes have the same relaxation time. At 900 K they hold only for a perfect crystal, since a real one's defects can outnumber so few carriers. At 300 and 600 K so few carriers cross the gap that they aren't given.", "A null Seebeck coefficient at one doping is where the Fermi level would lie over 0.5 eV beyond the gap, which wasn't calculated.", "The remaining notes are on the crystal's structure and ground state.", "The crystal lies 223 meV per atom above another structure of this formula, a measured one (COD 2310009) in space group Ia-3."]}, "run_times": {"this_property": ["r²SCAN+SOC single point with band energies, 7 runs (20 atoms, 84 k-points): from 15 s (bands at 8 k-points) to 31 s (bands at 55 k-points) on 16 vCPUs (AMD EPYC), summing to 2.5 min.", "Gaussian-process model of a hybrid's correction to the bands, 3 runs: 1 s each on 4 vCPUs (Intel Xeon), summing to 3 s.", "HSE06+SOC single point with band energies, 3 runs (20 atoms, 18 k-points, light settings): from 98 s to 1.8 min (both of those: bands at 9 k-points) on 16 vCPUs (AMD EPYC), summing to 5.0 min.", "r²SCAN+SOC single point with band energies, 5 runs (20 atoms, 84 k-points, bands at 84 k-points): 36 to 87 s each on 16 vCPUs (Intel Xeon), summing to 5.4 min.", "BoltzTraP2, band interpolation and Boltzmann transport, 3 runs (20 atoms, 20 bands): from 43 s to 47 s (both of those: 536 irreducible k-points) on 4 vCPUs (AMD EPYC), summing to 2.2 min.", "Together these used 3.6 vCPU-hours."]}}